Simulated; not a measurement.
{"formula": "TiOBr", "space_group": "Pmmn", "property": "the gap and the moments in a hybrid functional", "method": {"name": "a hybrid functional, starting from the crystal as relaxed in r²SCAN+U+rVV10 (U = 1.4 eV on Ti)", "program": "dft", "settings": {"hybrid": "r2SCAN0"}, "run_in": "r²SCAN0", "as_run": ["The DFT code calculated the crystal as relaxed in r²SCAN+U+rVV10, with no atom moved and in its magnetic order, in r²SCAN0, which has 25% exact exchange at every range, with the rest of exchange and correlation from r²SCAN."], "in_general": "Bands and any moments are made self-consistent in the hybrid from the ground state's magnetic order, with atoms held and without spin–orbit coupling. The less a crystal screens, the more exact exchange it needs. In our tests against 125 nonmagnetic solids' measured gaps, HSE06 was mostly nearer where PBE0 gave under 5 eV, which averaged 0.5 too wide. PBE0 was nearer above. Beyond 6.5 eV both fell short. The DFT code gives the levels and the moments, and our own scripts find the band edges among them."}, "values": {"band_gap_by_r²SCAN0_in_eV": 3.48}, "structure": {"origin_choice": 2, "cell": {"a": 3.522, "b": 3.777, "c": 8.505}, "sites": [["Ti", "2a", 0.25, 0.25, 0.1106], ["O", "2b", 0.25, 0.75, 0.0495], ["Br", "2b", 0.25, 0.75, 0.6706]], "relaxed_in": "r²SCAN+U+rVV10 (U = 1.4 eV on Ti)", "starting_structure": "a measured one from the Crystallography Open Database"}, "notes_on_the_results": {"notes": ["The DFT code calculated the crystal as relaxed in r²SCAN+U+rVV10, with no atom moved and in its magnetic order, in r²SCAN0, which has 25% exact exchange at every range, with the rest of exchange and correlation from r²SCAN.", "Band gap (r²SCAN0): 3.48 eV, indirect. The least direct gap is 3.58 eV. That is in the zone of the magnetic cell, which is twice as large as the crystal's primitive cell and folds its bands. r²SCAN+U+rVV10's own gap is 1.30 eV, and its least direct gap is 1.41 eV.", "Moments in r²SCAN0: Ti 0.70 (0.68 before) μB, with a net moment of 0.00 μB per formula unit."]}, "run_times": {"this_calculation": ["r²SCAN0 single point with band energies (12 atoms, 36 k-points, bands at 5 k-points, spin-polarised): 35 s on 16 vCPUs (Intel Xeon)."]}}